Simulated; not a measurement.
{"formula": "BaCu3V2O8(OH)2", "space_group": "C2/m", "property": "band gap and magnetic moments under pressure", "method": {"name": "r²SCAN, from cells of slightly less and more volume with the shape and atoms relaxed, at 0 K", "program": "dft", "known_error": "In our tests of r²SCAN on nine mostly stiff crystals without moments, the gap's dE/d ln V was on average 1.0 eV from the measured one and its dE/dP 7 meV per GPa, though a soft crystal's error per GPa can be many times that, and those tests say nothing of a magnet's slopes."}, "notes": ["The remaining notes are on the crystal's structure and ground state.", "r²SCAN can choose the wrong magnetic order, or give one to a crystal that really has none."], "caution": "Some of these results are doubtful; see the notes after them.", "values": {"gap_slope_with_pressure_meV_per_GPa": -10.4, "gap_slope_with_log_volume_eV": 0.95, "least_direct_gap_slope_with_log_volume_eV": 0.63, "log_moment_slope_with_log_volume": 0.16, "hydrostatic_bulk_modulus_GPa": 90.6}, "structure": {"cell": {"a": 10.162, "b": 5.954, "c": 7.878, "beta": 118.54}, "sites": [["Ba", "2a", 0, 0, 0], ["Cu", "2c", 0, 0, 0.5], ["Cu", "4f", 0.25, 0.25, 0.5], ["V", "4i", 0.4212, 0, 0.2308], ["O", "4i", 0.2108, 0, 0.623], ["O", "4i", 0.2845, 0, 0.2949], ["O", "4i", 0.3402, 0, 0.9891], ["O", "8j", 0.0299, 0.255, 0.3184], ["H", "4i", 0.2631, 0, 0.7695]], "relaxed_in": "r²SCAN", "starting_structure": "a calculated one from the Materials Project"}, "ground_state": {"method": "r²SCAN", "program": "dft", "energy_above_hull_meV_per_atom": 0, "band_gap_eV": 1.01, "magnetic_order": "antiferromagnetic"}, "notes_on_the_results": {"notes": ["With 2% less and more volume (steps of 0.02 in ln V), and the shape and atoms relaxed, in the same magnetic order, the pressure changes by +1.92 and −1.70 GPa, which is a bulk modulus of 90.6 GPa. Each 1% of volume changes a by 0.36%, b by 0.42% and c by 0.37%, and the angles too.", "The r²SCAN gap changes by −21 meV when squeezed and by +17 meV when stretched, so dE/d ln V is 0.95 eV and dE/dP is −10.4 meV per GPa.", "The least direct gap changes by −14 meV when squeezed and by +11 meV when stretched, so its dE/d ln V is 0.63 eV and its dE/dP is −6.9 meV per GPa.", "The integral of the spin density's size, which is 0.15 μB per atom, changes by −0.34% when squeezed and by +0.28% when stretched, so d ln m/d ln V is 0.16.", "Its elastic constants didn't settle whether the structure is mechanically stable, and these results are for it with its symmetry kept.", "A slope of under 1 eV in the volume is within the method's error, so even its sign is unsure.", "The remaining notes are on the crystal's structure and ground state.", "In its magnetic order, a distortion shifts atoms by up to 0.07 Å, which is averaged out in the structure that is given.", "Without a U, the gap in r²SCAN of a compound with moments on an open d shell can be several times too narrow."]}, "run_times": {"this_property": ["r²SCAN relaxation in a fixed cell, 7 runs (36 atoms, 100 k-points, spin-polarised): from 56 s (1 step) to 2.7 min (7 steps) on 16 vCPUs (AMD EPYC), summing to 13 min.", "r²SCAN single point with band energies, 3 runs (36 atoms, 100 k-points, bands at 38 k-points, spin-polarised): 63 to 70 s each on 16 vCPUs, summing to 3.3 min.", "Together these used 4.4 vCPU-hours."]}}